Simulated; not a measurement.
{"formula": "TiS2", "space_group": "R-3m", "property": "band gap under pressure", "method": {"name": "r²SCAN+rVV10, from cells of slightly less and more volume with the shape and atoms relaxed, at 0 K", "program": "dft", "known_error": "In our tests of r²SCAN on nine mostly stiff crystals without moments, the gap's dE/d ln V was on average 1.0 eV from the measured one and its dE/dP 7 meV per GPa, though a soft crystal's error per GPa can be many times that."}, "notes": ["Its molecules, chains or layers are only weakly bound to one another, so the modulus, and any slope per GPa, is rough.", "The remaining notes are on the crystal's structure and ground state.", "A crystal with this formula and space group has been made, but this one began from another, predicted structure, and needn't have the same arrangement of atoms."], "caution": "Some of these results are doubtful; see the notes after them.", "values": {"gap_slope_with_pressure_meV_per_GPa": -89.4, "gap_slope_with_log_volume_eV": 2.71, "least_direct_gap_slope_with_log_volume_eV": 0.72, "hydrostatic_bulk_modulus_GPa": 30.3}, "measured": ["Measured on TiS2 (P-3m1): bulk modulus 45.9 GPa.", "Measured on TiS2 (P-3m1): bulk modulus 45.9 GPa (by x-ray diffraction under pressure)."], "structure": {"cell": {"a": 3.411, "c": 17.816}, "sites": [["Ti", "3a", 0, 0, 0], ["S", "6c", 0, 0, 0.2544]], "relaxed_in": "r²SCAN+rVV10", "starting_structure": "a calculated one from the Open Quantum Materials Database"}, "ground_state": {"method": "r²SCAN+rVV10", "program": "dft", "energy_above_hull_meV_per_atom": 10, "band_gap_eV": 0.09, "magnetic_order": "none"}, "notes_on_the_results": {"notes": ["With 1% less and more volume (steps of 0.01 in ln V), and the shape and atoms relaxed, the pressure changes by +0.32 and −0.29 GPa, which is a bulk modulus of 30.3 GPa. Each 1% of volume changes a by 0.13% and c by 0.75%.", "The r²SCAN+rVV10 gap changes by −27 meV when squeezed and by +27 meV when stretched, so dE/d ln V is 2.71 eV and dE/dP is −89.4 meV per GPa.", "The least direct gap changes by −7 meV when squeezed and by +8 meV when stretched, so its dE/d ln V is 0.72 eV and its dE/dP is −23.6 meV per GPa.", "A slope of under 1 eV in the volume is within the method's error, so even its sign is unsure.", "The remaining notes are on the crystal's structure and ground state.", "The crystal lies 10 meV per atom above another structure of this formula, one from the Materials Project in space group P-3m1.", "In r²SCAN+rVV10, a gap as narrow as this crystal's is often half the real one, or less."]}, "run_times": {"this_property": ["r²SCAN+rVV10 relaxation in a fixed cell, 5 runs (3 atoms, 4,000 k-points): from 7 s (1 step) to 11 s (3 steps) on 16 vCPUs (AMD EPYC), summing to 44 s.", "r²SCAN+rVV10 single point with band energies, 3 runs (3 atoms): from 8 s to 9 s (both of those: 864 k-points, bands at 396 k-points) on 4 vCPUs (AMD EPYC), summing to 25 s.", "Together these used 13 vCPU-minutes."]}}